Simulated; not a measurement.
{"formula": "Ba2SnS4", "space_group": "Pna2_1", "property": "Mössbauer parameters", "of": {"nucleus": "119Sn"}, "method": {"name": "r²SCAN+rVV10", "program": "dft", "known_error": "In our tests its isomer shifts missed 27 measured ones by 0.12 mm/s on average, and its splittings were typically a quarter off, and too large for tin(II)."}, "notes": ["The parameters are for atoms at rest. Velocities are for the γ ray of 23.87 keV. The splitting has the sign of eQVzz, for the excited level's tabulated quadrupole moment Q of −132 mb (Stone, IAEA, INDC(NDS)-0833, 2021). A site's number counts its element's sites in the structure's order.", "The isomer shift is against CaSnO₃ or SnO₂, from the density at the nucleus by a straight line that is fitted to the measured shifts of 27 sites. How well it ranks similar crystals hasn't been tested.", "Spin–orbit coupling is left out, which can move the gradients at and beside Sn. In our tests it moved some heavy elements' by next to nothing, and Bi's in Bi₂Se₃ by over half.", "Where the asymmetry is near 1, the signs and Vzz's axis say little.", "The remaining notes are on the crystal's structure and ground state.", "A real form can lie above another if it is made at high pressure or temperature. DFT can also misrank two forms, as r²SCAN puts rutile above anatase, and hcp Co above bcc.", "The gap in r²SCAN+rVV10 is typically 20 to 30% too narrow, by our tests."], "caution": "The crystal's structure or ground state is in some doubt; see the notes after the results.", "structure": {"cell": {"a": 17.811, "b": 7.398, "c": 12.62}, "sites": [["Ba", "4a", 0.0567, 0.2283, 0], ["Ba", "4a", 0.1264, 0.1959, 0.385], ["Ba", "4a", 0.1257, 0.7186, 0.7639], ["Ba", "4a", 0.1885, 0.6987, 0.1512], ["Sn", "4a", 0.0237, 0.2737, 0.6545], ["Sn", "4a", 0.2321, 0.7139, 0.4932], ["S", "4a", 0.0048, 0.0388, 0.7776], ["S", "4a", 0.0378, 0.4603, 0.2226], ["S", "4a", 0.0439, 0.7907, 0.9948], ["S", "4a", 0.1125, 0.8398, 0.5276], ["S", "4a", 0.149, 0.3557, 0.6169], ["S", "4a", 0.1985, 0.1392, 0.1515], ["S", "4a", 0.2022, 0.4828, 0.9366], ["S", "4a", 0.2482, 0.9974, 0.8571]], "relaxed_in": "r²SCAN+rVV10", "starting_structure": "a measured one from the Crystallography Open Database"}, "values": {"sites": {"Sn1": {"isomer_shift_mm_per_s": 1.23, "quadrupole_splitting_mm_per_s": 0.54, "Vzz_1e21_V_per_m2": -5.85, "asymmetry": 0.82, "Vzz_axis": "at 35° to its shortest bond (to S)"}, "Sn2": {"isomer_shift_mm_per_s": 1.23, "quadrupole_splitting_mm_per_s": 0.62, "Vzz_1e21_V_per_m2": -6.75, "asymmetry": 0.82, "Vzz_axis": "at 23° to its shortest bond (to S)"}}, "mean_isomer_shift_mm_per_s": 1.23}, "ground_state": {"method": "r²SCAN+rVV10", "program": "dft", "energy_above_hull_meV_per_atom": 14, "magnetic_order": "none"}, "notes_on_the_results": {"notes": ["By Löwdin's projections, Sn1's valence shell holds 1.11 s and 2.04 p electrons, of which the p orbital along the axis of Vzz holds 0.70 electrons, and the two across it 0.67 each on average; Sn2's valence shell holds 1.11 s and 2.01 p electrons, of which the p orbital along the axis of Vzz holds 0.69 electrons, and the two across it 0.66 each on average. These counts move charge from anions to cations, so they compare only between sites with like neighbours, and to about 0.03 electron. In our tests an imbalance of under 0.2 electron followed the gradient poorly. In a few test crystals an s electron was worth about +3.6 mm/s of shift, and a p electron −0.4.", "The remaining notes are on the crystal's structure and ground state.", "The crystal lies 14 meV per atom above another structure of this formula, one from the Materials Project in space group P2_1/c."]}, "run_times": {"this_property": ["r²SCAN+rVV10 single point with electric field gradients (56 atoms, 45 k-points): 79 s on 16 vCPUs (AMD EPYC).", "r²SCAN+rVV10 single point (56 atoms, 45 k-points): 2.1 min on 16 vCPUs (AMD EPYC).", "Together these used 55 vCPU-minutes."]}}